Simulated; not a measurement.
{"material": "Al₀.₇₅Ga₀.₂₅N/GaN on GaN(0001)", "family": "junctions of wurtzite nitrides and oxides", "design": {"substrate": "GaN", "face": "0001", "first": "Al0.75Ga0.25N", "second": "GaN"}, "junction": "Al₀.₇₅Ga₀.₂₅N/GaN on GaN(0001)", "substrate": "GaN", "face": "0001", "method": "VASP. Each layer is strained to the substrate's lattice and relaxed in r²SCAN+rVV10. Its band edges are HSE06's, plus the shift that spin–orbit coupling gives the valence edge in r²SCAN. A superlattice of the two, relaxed in r²SCAN, lines them up. An alloy's conduction edge is the centre of its lowest unfolded valley.", "check_against_measurements": {"summary": "Against ten measured wurtzite junctions, all with GaN or ZnO as one side, changes in the barrier for holes were worse than predicting none. That comes from ScAlN on GaN, which missed a second-hand value (Jin et al., 2020, as quoted by Lonergan et al., 2026) by 0.79 eV. Our DFT code gives the same barrier within 0.01, and the cause is unchecked. Scandium was left out of these rules after that was seen. The other nine missed by 0.07 on average, where their measured barriers average only 0.11 and none is over 0.25, so they miss the bar too. Of four barriers for electrons, two came out at about half the measured value, and one at over twice it. Larger barriers are unchecked, and the gaps weren't scored.", "properties": {"barrier for electrons": {"bar": "missed, with only four measured junctions against the six needed, which were 0.18 eV off on barriers that average 0.33", "least_change_taken_as_resolved": "0.35 eV"}, "barrier for holes": {"bar": "missed, with an error in a change of 0.25 eV, or 0.09 without one junction with scandium, where predicting no change has 0.17 and the bar is half of that", "least_change_taken_as_resolved": "0.35 eV"}}, "failed": {"barrier for holes, counting one junction with scandium, which was then left out of the family": "an error in a change of 0.25 eV, against a bar of 0.09 and 0.17 for predicting no change"}}, "limits": "The atoms are at rest and the interfaces abrupt. Each layer is taken as coherent and uniform, whether or not it could be grown so. This method's gaps are mostly too small, by up to about 0.3 eV in cubic III–V compounds, 0.5 in cubic II–VI ones and 0.9 in ZnO, so it can close a narrow gap that is really open. On this polar face the layers' polarisation gives them fields. The barriers are the steps at the interfaces, without those. An alloy's small cell can split its top valence bands without any strain, which lifts its valence edge. The small cell also mixes the valleys, so the conduction edge can lie 0.3 eV above the cell's lowest level, and is then uncertain by about 0.1. The line-up is the mean over two cuts of the alloy's cell, of which the first is shown.", "definition": "A barrier is the step in energy that a carrier meets in passing from the first layer into the second, as the mean of the superlattice's two interfaces. For electrons it is the second layer's conduction edge less the first's, and for holes the first layer's valence edge less the second's.", "barriers_eV": {"HSE06": {"electrons": -0.906, "holes": -0.414}, "HSE06 with spin–orbit coupling": {"electrons": -0.906, "holes": -0.415}}, "alignment_as_calculated": "of type I, with both carriers in the second layer", "fields_along_0001_in_the_superlattices_layers_MV_per_cm": [3.8, -3.8], "first_layer": {"material": "Al0.75Ga0.25N", "cell": "one special quasirandom structure of 32 atoms", "unstrained_a_by_Vegards_law_A": 3.122, "mean_strain_in_plane_percent": 1.92, "strain_along_growth_axis_percent": -0.91, "mean_tensile_stress_in_plane_GPa": 8.8, "mean_bond_lengths_A": {"Al–N": 1.91, "Ga–N": 1.961}, "band_gap_eV": {"HSE06": 4.545, "HSE06 with spin–orbit coupling": 4.544}, "HSE06_valleys_above_conduction_edge_eV": {"Γ": [0.0], "U": [1.35, 1.35, 1.35], "K": [1.8], "M": [1.9, 1.92, 1.9]}, "r2SCAN_splitting_of_top_two_valence_bands_by_strain_and_the_cells_low_symmetry_eV": 0.31, "structure_before_relaxing": {"cell_A": [[6.364, 0.0, 0.0], [-3.182, 5.511, 0.0], [0.0, 0.0, 9.932]], "symbols": ["Al", "N", "Al", "N", "Al", "N", "Ga", "N", "Al", "N", "Ga", "N", "Al", "N", "Al", "N", "Al", "N", "Al", "N", "Al", "N", "Ga", "N", "Al", "N", "Al", "N", "Ga", "N", "Al", "N"], "positions_A": [[0.0, 1.837, 1.241], [0.0, 1.837, 3.104], [1.591, 0.919, 3.724], [1.591, 0.919, 0.621], [0.0, 1.837, 6.207], [0.0, 1.837, 8.07], [1.591, 0.919, 8.69], [1.591, 0.919, 5.587], [-1.591, 4.593, 1.241], [-1.591, 4.593, 3.104], [0.0, 3.674, 3.724], [0.0, 3.674, 0.621], [-1.591, 4.593, 6.207], [-1.591, 4.593, 8.07], [0.0, 3.674, 8.69], [0.0, 3.674, 5.587], [3.182, 1.837, 1.241], [3.182, 1.837, 3.104], [4.773, 0.919, 3.724], [4.773, 0.919, 0.621], [3.182, 1.837, 6.207], [3.182, 1.837, 8.07], [4.773, 0.919, 8.69], [4.773, 0.919, 5.587], [1.591, 4.593, 1.241], [1.591, 4.593, 3.104], [3.182, 3.674, 3.724], [3.182, 3.674, 0.621], [1.591, 4.593, 6.207], [1.591, 4.593, 8.07], [3.182, 3.674, 8.69], [3.182, 3.674, 5.587]]}, "structure_after_relaxing": {"cell_A": [[6.364, 0.0, 0.0], [-3.182, 5.511, 0.0], [0.0, 0.0, 9.955]], "symbols": ["Al", "N", "Al", "N", "Al", "N", "Ga", "N", "Al", "N", "Ga", "N", "Al", "N", "Al", "N", "Al", "N", "Al", "N", "Al", "N", "Ga", "N", "Al", "N", "Al", "N", "Ga", "N", "Al", "N"], "positions_A": [[0.001, 1.839, 1.231], [0.003, 1.797, 3.124], [1.591, 0.916, 3.706], [1.594, 0.921, 0.696], [0.0, 1.833, 6.184], [-0.001, 1.875, 8.082], [1.593, 0.921, 8.687], [1.591, 0.914, 5.62], [-1.593, 4.59, 1.22], [-1.627, 4.614, 3.115], [-0.002, 3.675, 3.7], [-0.003, 3.672, 0.652], [-1.596, 4.593, 6.197], [-1.594, 4.553, 8.104], [-0.006, 3.672, 8.695], [-0.035, 3.657, 5.651], [3.18, 1.842, 1.242], [3.179, 1.838, 3.145], [4.773, 0.919, 3.694], [4.77, 0.923, 0.706], [3.183, 1.839, 6.17], [3.182, 1.88, 8.071], [4.77, 0.928, 8.699], [4.774, 0.955, 5.598], [1.593, 4.588, 1.216], [1.626, 4.609, 3.118], [3.184, 3.674, 3.698], [3.185, 3.668, 0.65], [1.598, 4.593, 6.197], [1.593, 4.555, 8.16], [3.187, 3.671, 8.699], [3.219, 3.657, 5.595]]}}, "second_layer": {"material": "GaN", "cell": "four atoms", "unstrained_a_by_Vegards_law_A": 3.182, "mean_strain_in_plane_percent": 0.0, "strain_along_growth_axis_percent": -0.0, "mean_tensile_stress_in_plane_GPa": 0.0, "mean_bond_lengths_A": {"Ga–N": 1.947}, "band_gap_eV": {"HSE06": 3.224, "HSE06 with spin–orbit coupling": 3.223}, "HSE06_valleys_above_conduction_edge_eV": {"Γ": [-0.0], "U": [2.18, 2.18, 2.18], "K": [3.11], "M": [3.15, 3.15, 3.15]}, "r2SCAN_splitting_of_top_two_valence_bands_eV": 0.004, "structure_before_relaxing": {"cell_A": [[3.182, 0.0, 0.0], [-1.591, 2.756, 0.0], [0.0, 0.0, 5.181]], "symbols": ["Ga", "N", "Ga", "N"], "positions_A": [[0.0, 1.837, 1.295], [0.0, 1.837, 3.238], [1.591, 0.919, 3.886], [1.591, 0.919, 0.648]]}, "structure_after_relaxing": {"cell_A": [[3.182, 0.0, 0.0], [-1.591, 2.756, 0.0], [0.0, 0.0, 5.181]], "symbols": ["Ga", "N", "Ga", "N"], "positions_A": [[0.0, 1.837, 1.291], [0.0, 1.837, 3.243], [1.591, 0.919, 3.881], [1.591, 0.919, 0.652]]}}, "superlattice_before_relaxing": {"cell_A": [[6.364, 0.0, 0.0], [-3.182, 5.511, 0.0], [0.0, 0.0, 30.475]], "symbols": ["Al", "N", "Al", "N", "Al", "N", "Ga", "N", "Al", "N", "Ga", "N", "Al", "N", "Al", "N", "Al", "N", "Al", "N", "Al", "N", "Ga", "N", "Al", "N", "Al", "N", "Ga", "N", "Al", "N", "Al", "N", "Al", "N", "Al", "N", "Ga", "N", "Al", "N", "Al", "N", "Al", "N", "Al", "N", "Ga", "N", "Ga", "N", "Ga", "N", "Ga", "N", "Ga", "N", "Ga", "N", "Ga", "N", "Ga", "N", "Ga", "N", "Ga", "N", "Ga", "N", "Ga", "N", "Ga", "N", "Ga", "N", "Ga", "N", "Ga", "N", "Ga", "N", "Ga", "N", "Ga", "N", "Ga", "N", "Ga", "N", "Ga", "N", "Ga", "N", "Ga", "N"], "positions_A": [[0.001, 1.839, 1.231], [0.003, 1.797, 3.124], [1.591, 0.916, 3.706], [1.594, 0.921, 0.696], [0.0, 1.833, 6.184], [-0.001, 1.875, 8.082], [1.593, 0.921, 8.687], [1.591, 0.914, 5.62], [-1.593, 4.59, 1.22], [-1.627, 4.614, 3.115], [-0.002, 3.675, 3.7], [-0.003, 3.672, 0.652], [-1.596, 4.593, 6.197], [-1.594, 4.553, 8.104], [-0.006, 3.672, 8.695], [-0.035, 3.657, 5.651], [3.18, 1.842, 1.242], [3.179, 1.838, 3.145], [4.773, 0.919, 3.694], [4.77, 0.923, 0.706], [3.183, 1.839, 6.17], [3.182, 1.88, 8.071], [4.77, 0.928, 8.699], [4.774, 0.955, 5.598], [1.593, 4.588, 1.216], [1.626, 4.609, 3.118], [3.184, 3.674, 3.698], [3.185, 3.668, 0.65], [1.598, 4.593, 6.197], [1.593, 4.555, 8.16], [3.187, 3.671, 8.699], [3.219, 3.657, 5.595], [0.001, 1.839, 11.186], [0.003, 1.797, 13.079], [1.591, 0.916, 13.661], [1.594, 0.921, 10.651], [-1.593, 4.59, 11.175], [-1.627, 4.614, 13.07], [-0.002, 3.675, 13.655], [-0.003, 3.672, 10.607], [3.18, 1.842, 11.197], [3.179, 1.838, 13.1], [4.773, 0.919, 13.649], [4.77, 0.923, 10.661], [1.593, 4.588, 11.17], [1.626, 4.609, 13.072], [3.184, 3.674, 13.653], [3.185, 3.668, 10.605], [0.0, 1.837, 16.223], [-0.0, 1.837, 18.175], [1.591, 0.919, 18.813], [1.591, 0.919, 15.584], [0.0, 1.837, 21.404], [-0.0, 1.837, 23.356], [1.591, 0.919, 23.994], [1.591, 0.919, 20.765], [0.0, 1.837, 26.584], [-0.0, 1.837, 28.536], [1.591, 0.919, 29.175], [1.591, 0.919, 25.946], [-1.591, 4.593, 16.223], [-1.591, 4.593, 18.175], [-0.0, 3.674, 18.813], [0.0, 3.674, 15.584], [-1.591, 4.593, 21.404], [-1.591, 4.593, 23.356], [-0.0, 3.674, 23.994], [0.0, 3.674, 20.765], [-1.591, 4.593, 26.584], [-1.591, 4.593, 28.536], [-0.0, 3.674, 29.175], [0.0, 3.674, 25.946], [3.182, 1.837, 16.223], [3.182, 1.837, 18.175], [4.773, 0.919, 18.813], [4.773, 0.919, 15.584], [3.182, 1.837, 21.404], [3.182, 1.837, 23.356], [4.773, 0.919, 23.994], [4.773, 0.919, 20.765], [3.182, 1.837, 26.584], [3.182, 1.837, 28.536], [4.773, 0.919, 29.175], [4.773, 0.919, 25.946], [1.591, 4.593, 16.223], [1.591, 4.593, 18.175], [3.182, 3.674, 18.813], [3.182, 3.674, 15.584], [1.591, 4.593, 21.404], [1.591, 4.593, 23.356], [3.182, 3.674, 23.994], [3.182, 3.674, 20.765], [1.591, 4.593, 26.584], [1.591, 4.593, 28.536], [3.182, 3.674, 29.175], [3.182, 3.674, 25.946]]}, "superlattice_after_relaxing": {"cell_A": [[6.364, 0.0, 0.0], [-3.182, 5.511, 0.0], [0.0, 0.0, 30.475]], "symbols": ["Al", "N", "Al", "N", "Al", "N", "Ga", "N", "Al", "N", "Ga", "N", "Al", "N", "Al", "N", "Al", "N", "Al", "N", "Al", "N", "Ga", "N", "Al", "N", "Al", "N", "Ga", "N", "Al", "N", "Al", "N", "Al", "N", "Al", "N", "Ga", "N", "Al", "N", "Al", "N", "Al", "N", "Al", "N", "Ga", "N", "Ga", "N", "Ga", "N", "Ga", "N", "Ga", "N", "Ga", "N", "Ga", "N", "Ga", "N", "Ga", "N", "Ga", "N", "Ga", "N", "Ga", "N", "Ga", "N", "Ga", "N", "Ga", "N", "Ga", "N", "Ga", "N", "Ga", "N", "Ga", "N", "Ga", "N", "Ga", "N", "Ga", "N", "Ga", "N", "Ga", "N"], "positions_A": [[0.001, 1.832, 1.222], [0.002, 1.794, 3.111], [1.591, 0.917, 3.706], [1.593, 0.92, 0.664], [0.001, 1.833, 6.188], [-0.0, 1.877, 8.079], [1.593, 0.921, 8.697], [1.591, 0.916, 5.612], [-1.594, 4.596, 1.22], [-1.628, 4.616, 3.107], [-0.003, 3.674, 3.7], [0.0, 3.674, 0.675], [-1.597, 4.594, 6.198], [-1.594, 4.554, 8.099], [-0.007, 3.673, 8.704], [-0.035, 3.657, 5.644], [3.181, 1.836, 1.23], [3.18, 1.836, 3.13], [4.773, 0.921, 3.699], [4.771, 0.919, 0.668], [3.182, 1.84, 6.176], [3.181, 1.881, 8.069], [4.77, 0.929, 8.706], [4.774, 0.957, 5.595], [1.594, 4.595, 1.225], [1.626, 4.614, 3.115], [3.185, 3.674, 3.696], [3.181, 3.672, 0.667], [1.597, 4.593, 6.204], [1.592, 4.555, 8.159], [3.188, 3.671, 8.705], [3.218, 3.657, 5.587], [0.0, 1.841, 11.198], [0.001, 1.799, 13.084], [1.591, 0.918, 13.665], [1.593, 0.921, 10.654], [-1.594, 4.589, 11.188], [-1.627, 4.611, 13.078], [0.001, 3.676, 13.675], [-0.004, 3.673, 10.608], [3.181, 1.844, 11.206], [3.181, 1.84, 13.102], [4.773, 0.918, 13.662], [4.77, 0.924, 10.66], [1.593, 4.588, 11.181], [1.627, 4.61, 13.074], [3.182, 3.674, 13.669], [3.185, 3.669, 10.604], [-0.0, 1.828, 16.215], [0.0, 1.833, 18.175], [1.592, 0.919, 18.806], [1.591, 0.917, 15.56], [0.0, 1.837, 21.397], [0.0, 1.837, 23.359], [1.591, 0.918, 23.99], [1.592, 0.918, 20.768], [0.0, 1.837, 26.583], [-0.0, 1.837, 28.546], [1.592, 0.919, 29.175], [1.591, 0.918, 25.953], [-1.598, 4.597, 16.217], [-1.594, 4.594, 18.177], [0.0, 3.673, 18.8], [0.0, 3.674, 15.62], [-1.59, 4.592, 21.397], [-1.59, 4.592, 23.359], [0.0, 3.674, 23.991], [0.0, 3.673, 20.764], [-1.591, 4.592, 26.584], [-1.591, 4.592, 28.546], [0.0, 3.674, 29.181], [0.0, 3.674, 25.953], [3.182, 1.836, 16.205], [3.182, 1.836, 18.17], [4.772, 0.919, 18.806], [4.773, 0.917, 15.559], [3.182, 1.836, 21.399], [3.182, 1.837, 23.361], [4.774, 0.918, 23.99], [4.773, 0.918, 20.768], [3.182, 1.837, 26.581], [3.182, 1.837, 28.542], [4.772, 0.919, 29.177], [4.774, 0.918, 25.953], [1.598, 4.597, 16.217], [1.594, 4.594, 18.177], [3.182, 3.672, 18.806], [3.182, 3.674, 15.563], [1.591, 4.592, 21.397], [1.591, 4.592, 23.359], [3.182, 3.674, 23.99], [3.182, 3.673, 20.768], [1.591, 4.592, 26.584], [1.591, 4.593, 28.546], [3.182, 3.673, 29.178], [3.182, 3.675, 25.953]]}, "run_times": ["r²SCAN+rVV10 relaxation of a strained layer in VASP, 2 runs (4 to 32 atoms): 84 to 1,405 s each on 16 vCPUs (AMD EPYC, Intel Xeon).", "r²SCAN and HSE06 levels of a strained layer in VASP, 2 runs (4 to 32 atoms): 319 to 1,510 s each on 16 vCPUs (AMD EPYC).", "r²SCAN levels of a strained layer, without and with spin–orbit coupling, in VASP, 2 runs (4 to 32 atoms): 88 to 894 s each on 16 vCPUs (AMD EPYC).", "r²SCAN relaxation of the superlattice in VASP, 2 runs (96 atoms): 675 to 1,739 s each on 60 vCPUs (AMD EPYC, Intel Xeon)."]}